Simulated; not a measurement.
{"formula": "V6O5F19", "space_group": "P1", "property": "altermagnetism and spin splitting", "method": {"name": "r²SCAN+U+rVV10 (U = 1 eV on V)", "program": "dft", "known_error": "Its classing of a given order agreed with a second analysis for all 137 antiferromagnets in our tests, so it is as sure as the calculated order and structure."}, "notes": ["The remaining notes are on the crystal's structure and ground state.", "In our tests on five chlorides and bromides, the gap in r²SCAN with a U was up to 1.5 eV too narrow. We have tested no fluoride, whose gap may be several eV too narrow.", "r²SCAN+U+rVV10 can choose the wrong magnetic order, or give one to a crystal that really has none.", "A U can give moments to a compound with one d electron that really has none, as it does the metal SrVO₃, and VO₂, whose ions really pair."], "caution": "The crystal's structure or ground state is in some doubt; see the notes after the results.", "values": {"is_altermagnet": false, "largest_spin_moment_within_a_sphere_μB": 0.74}, "structure": {"cell": {"a": 5.042, "b": 5.377, "c": 13.729, "alpha": 81.16, "beta": 89.94, "gamma": 89.49}, "sites": [["V", "1a", 0, 0, 0], ["V", "1a", -0.0065, 0.5608, 0.6661], ["V", "1a", 0.0994, 0.273, 0.3426], ["V", "1a", 0.4783, 0.0303, 0.6728], ["V", "1a", 0.535, 0.5018, 0.9998], ["V", "1a", 0.5976, 0.742, 0.3266], ["O", "1a", 0.3403, 0.4478, 0.3666], ["O", "1a", 0.3092, 0.7786, 0.7], ["O", "1a", 0.7083, 0.7518, 0.9709], ["O", "1a", 0.84, 0.5648, 0.3021], ["O", "1a", 0.8241, 0.2517, 0.9713], ["F", "1a", 0.1255, 0.284, 0.2163], ["F", "1a", 0.1204, 0.9428, 0.8867], ["F", "1a", 0.1285, 0.6185, 0.5493], ["F", "1a", 0.2011, 0.2583, 0.7005], ["F", "1a", 0.2267, 0.6226, 0.0362], ["F", "1a", 0.2328, -0.0375, 0.3689], ["F", "1a", 0.3049, 0.1191, 0.0366], ["F", "1a", 0.403, 0.78, 0.2207], ["F", "1a", 0.403, 0.1248, 0.5495], ["F", "1a", 0.4119, 0.4433, 0.8873], ["F", "1a", 0.6253, 0.725, 0.4532], ["F", "1a", 0.6241, 0.065, 0.7844], ["F", "1a", 0.6276, 0.3902, 0.1201], ["F", "1a", 0.7055, 0.3878, 0.6357], ["F", "1a", 0.7304, 0.0492, 0.3009], ["F", "1a", 0.7934, 0.8806, 0.635], ["F", "1a", 0.9015, 0.8895, 0.1197], ["F", "1a", 0.9051, 0.2338, 0.4487], ["F", "1a", 0.9103, 0.5622, 0.7883]], "relaxed_in": "r²SCAN+U+rVV10 (U = 1 eV on V)", "starting_structure": "a calculated one from the Materials Project"}, "ground_state": {"method": "r²SCAN+U+rVV10", "program": "dft", "energy_above_hull_meV_per_atom": 21, "magnetic_order": "antiferromagnetic"}, "notes_on_the_results": {"notes": ["In the calculated order, spins are parallel out to 5.04 Å, and opposed in all of the V2–V2 pairs at 5.38 Å and in all at 7.34 Å. An element's sites are numbered as they come in the structure. The real crystal's pattern can be another.", "It isn't an altermagnet, since a translation takes one spin's atoms to the other's, which makes the two spins' bands the same at every k-point. None of the orders that were searched is one.", "The remaining notes are on the crystal's structure and ground state.", "The crystal's relaxation moved far from the starting structure.", "Another structure of this formula, one from the Materials Project in space group P1 too but with its atoms arranged differently, lies 5 meV per atom below the crystal."]}}